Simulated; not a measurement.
{"formula": "CaCO3", "space_group": "R-3c", "property": "the electronic and static permittivities, Born charges and optical vibrations at Γ", "method": {"name": "the dielectric response, starting from the crystal as relaxed in r²SCAN+D4", "program": "our DFT code", "run_in": "r²SCAN+D4", "as_run": ["Our DFT code calculated the response to a field by perturbation theory in r²SCAN, and the vibrations at Γ from displacements in r²SCAN+D4, for the relaxed crystal."], "by_quantity": ["birefringence: r²SCAN, of the electrons alone, at long wavelengths; in size", "electronic permittivity: r²SCAN", "refractive index: r²SCAN, of the electrons alone, at long wavelengths"], "in_general": "Perturbation theory gives the electronic permittivity and, except in most magnets, the Born charges. Where it can't take the ground state's functional, another stands in. Harmonic vibrations give the ions' part. Against measurements, r²SCAN's electronic permittivity was typically 5% off (HSE06's 2%), at worst 31% high or 66% low, and the top frequency 3%. Across 120 crystals, r²SCAN's static permittivity was typically 4% off below 20, and 21% above. Our DFT code gives the electrons' response and force constants. A repeat uses VASP. Our own scripts take slopes where runs give only forces or Berry phases, impose symmetry and sum rules, find the modes, and apply Gonze and Lee's formulas."}, "notes": ["Our DFT code calculated the response to a field by perturbation theory in r²SCAN, and the vibrations at Γ from displacements in r²SCAN+D4, for the relaxed crystal."], "structure": {"cell": {"a": 4.994, "c": 16.882}, "sites": [["Ca", "6b", 0, 0, 0], ["C", "6a", 0, 0, 0.25], ["O", "18e", 0.2574, 0, 0.25]], "relaxed_in": "r²SCAN+D4", "starting_structure": "a measured one from the Crystallography Open Database"}, "values": {"electronic_permittivity": "2.63 (in r²SCAN)", "static_permittivity": 8.6, "refractive_index": "1.623 (in r²SCAN)", "birefringence": "0.172 (in r²SCAN)", "lowest_optical_vibration_at_Γ_in_cm⁻¹": 95, "highest_vibration_at_Γ_without_the_longitudinal_shift_in_cm⁻¹": 1447, "highest_vibration_at_Γ_with_the_longitudinal_shift_in_cm⁻¹": 1564}, "notes_on_the_results": {"notes": ["Electronic permittivity ε∞, with the ions held: 2.82 in the plane of a and b and 2.27 along c, with a mean of 2.63. Well below the gap and above the vibrations, the mean gives a refractive index of 1.623, and the birefringence is 0.172, with the lower index for a field along c.", "Born charges in e, as means over directions: Ca +2.46, C +2.27 (principal values +0.32, +3.24 and +3.24), O −1.58 (principal values −2.58, −1.34 and −0.80).", "Static permittivity, with the ions free and the cell held: 8.93 in the plane of a and b and 7.85 along c, with a mean of 8.57. Of the 5.93 that the ions add to the mean, 1.77 comes from the vibration at 99 cm⁻¹ (kinetic energy 72% O and 27% Ca), 1.30 from that at 95 cm⁻¹ (79% O and 19% Ca) and 1.24 from that at 303 cm⁻¹ (51% O and 43% Ca). The polar vibrations' mean frequency, weighted by what each adds and taken over inverse squares, is 129 cm⁻¹.", "Optical vibrations at Γ, without the longitudinal shift, run from 95 to 1447 cm⁻¹, and number 27. The lowest one's kinetic energy is 79% O and 19% Ca, and the highest one's 74% C and 26% O. With the field that a long polar wave brings, the highest frequency in any direction is 1564 cm⁻¹."]}, "run_times": {"this_calculation": ["Our DFT code, r²SCAN+D4 finite-difference Γ-point phonons with their ground state (10 atoms, 108 k-points): 40 s on 16 vCPUs (AMD EPYC).", "Our DFT code, r²SCAN DFPT permittivity and Born charges with their ground state (10 atoms, 108 k-points): 10 s on 16 vCPUs (AMD EPYC).", "Together these used 13 vCPU-minutes."]}}